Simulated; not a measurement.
{"material": "amorphous SiO₂/largely crystalline HfO₂ with an oxide layer of 75% Sr and 25% Te", "family": "dipole layers between amorphous silica and largely crystalline hafnia", "design": {"dopant": "Te", "codopant": "Sr", "share": 75}, "added_cations_1e14_per_cm2": {"Sr": 5.44, "Te": 1.81}, "method": "Learned potentials made this structure. NEP89 quenched the two films, and PET-MAD relaxed them, and then, with every mass set to 25 u, melted the middle of the stack at 5000 K, held it at 3200 K for 4.5 ps, cooled it to 1400 K in 9 ps and then to 100 K, and relaxed it. r²SCAN at 500 eV (PAW, Γ point, dipole correction) then relaxed it for up to 12 steps, towards 0.12 eV/Å. Atoms tagged 0 stayed where the potentials put them, and those tagged 2 moved as one body. The undoped stacks' and crystalline oxides' values were calculated beforehand in the DFT code, with the same PAW files. A threshold shift is the vacuum step of a blank, which is the same stack with a layer of HfO₂, less this stack's.", "check_against_measurements": "This method missed its check: for six elements, differences between mean shifts were 0.32 V off, where 0.25 was allowed and predicting no change gives 0.44. That supports a large change's direction, and not its size. The other quantities are unchecked. Measured with Sr alone, in other stacks: the most negative of five caps of unknown dose (Kirsch et al., Applied Physics Letters, 2008), whose shifts were 0.25 to 0.6 V in size (Sivasubramani et al., VLSI Symposium 2007). No measured shift was compared for Te.", "limits": "There is no silicon channel, gate metal or fixed charge, and the layer was put at the interface by hand. The potentials have no explicit long-range electrostatics. PET-MAD's energies favour large dipoles more than r²SCAN's do, so it probably exaggerates differences between layers. The slab's free faces can set its gap. The melt's height is fixed by an assumed volume for each oxide, which the added thickness mostly repeats.", "note": "This is one small glass. Its step scatters from glass to glass by 0.6 to 1.2 V, depending on the layer, so only the mean of many is a prediction. A state's shares are as the DFT code divides it among the atoms, and another division would give other shares.", "zero_of_the_shifts": "The blank only adds HfO₂ to HfO₂, which should shift nothing, yet its vacuum step lies 0.26 ± 0.05 V from that of the stack with no layer, for an unknown cause. So the zero of these shifts is unsure by about that much, and those from the blank were mostly more negative than the measured ones.", "threshold_shift_of_all_cells_V": {"mean": -1.175, "standard_error": 0.09, "cells": 128, "mean_from_the_stack_with_no_layer": -0.911}, "r2SCAN": {"vacuum_step_hafnia_less_silica_eV": -0.296, "slab_gap_eV": 4.124, "highest_filled_state_shares": {"Si": 0.0, "O": 0.95, "Hf": 0.04, "Sr": 0.0, "Te": 0.0}, "lowest_empty_state_shares": {"Si": 0.01, "O": 0.49, "Hf": 0.09, "Sr": 0.02, "Te": 0.39}, "threshold_shift_V": -2.009, "largest_force_left_eV_per_angstrom": 0.086, "dopants": {"Sr": {"effective_coordination_number": 6.04, "oxygen_bond_angstrom": 2.577, "share_of_its_oxygens_on_Si": 0.48, "share_of_its_oxygens_on_Hf": 0.72}, "Te": {"effective_coordination_number": 3.07, "oxygen_bond_angstrom": 1.918, "share_of_its_oxygens_on_Si": 0.17, "share_of_its_oxygens_on_Hf": 0.83}}, "Si_O_Si_bridges": 40, "oxygens_on_one_Si": 16, "O_O_bonds": 0}, "structure_from_the_learned_potentials": {"cell_angstrom": [10.5, 10.5, 29.0], "elements": "Si O Si Si Si O O Si O O Si O O O O O Si O Si O O O O Si O Si Si O O O O Si O O O Si Si Si O O O Si Si Si Si O Si O O O O O O Si O O Si O O O O O O O O O Si O O Si O O Hf Hf O O O O Hf O Hf O O O O O O O Hf O O O O Hf Hf O O O Hf Hf O O Hf Hf O O O Hf O O O O O O O Hf Hf O Hf O O O O O O O O Hf O Hf O Hf Hf O O Hf O Hf O Hf O Hf Hf O O Sr O O Te O Sr O Sr O O O Sr Te O Sr Sr O", "tags": "000101000001100001110101011000110100001110110110101011000011010011101011212221211122111211212222122122212211221122212211112211121211211221221111111111111111111111", "positions_angstrom": [[4.517, 4.554, 6.024], [3.075, 4.313, 6.717], [4.161, 9.939, 6.041], [7.814, 0.801, 12.379], [8.043, 7.101, 6.106], [4.295, 0.766, 10.09], [4.951, 3.144, 5.367], [3.866, 0.668, 8.522], [1.1, 3.578, 8.384], [8.564, 9.489, 8.472], [5.426, 1.963, 6.384], [7.565, 9.903, 13.137], [8.919, 4.903, 12.323], [9.339, 2.092, 8.112], [1.422, 2.11, 6.276], [8.844, 5.83, 5.51], [1.598, 0.598, 6.857], [2.686, 4.933, 13.695], [5.717, 1.566, 10.362], [6.71, 0.678, 9.377], [9.036, 8.365, 6.168], [3.703, 4.982, 11.137], [6.899, 2.22, 6.95], [7.204, 4.268, 19.441], [2.257, 0.732, 8.336], [5.221, 4.68, 10.618], [7.911, 10.15, 9.795], [7.51, 6.721, 7.604], [4.508, 1.939, 7.738], [8.569, 0.456, 6.215], [7.495, 8.726, 10.538], [8.469, 7.667, 11.34], [5.689, 4.797, 7.13], [8.67, 0.503, 10.971], [2.621, 10.382, 5.821], [6.006, 6.187, 7.903], [9.541, 4.578, 6.225], [8.461, 1.982, 6.731], [9.39, 10.367, 15.338], [5.69, 5.808, 9.489], [3.021, 7.207, 12.476], [9.264, 9.726, 7.005], [7.409, 5.359, 12.755], [2.615, 5.639, 12.234], [1.624, 3.633, 6.831], [5.462, 3.142, 10.076], [5.749, 9.067, 15.737], [5.227, 0.574, 5.569], [7.313, 6.961, 12.297], [0.638, 4.596, 5.966], [9.312, 6.56, 10.471], [5.017, 7.252, 7.182], [6.146, 9.834, 17.12], [3.428, 0.139, 14.831], [9.304, 4.631, 7.859], [4.519, 5.859, 5.033], [5.155, 7.275, 5.556], [0.322, 10.137, 7.05], [8.621, 4.646, 18.759], [2.675, 10.02, 16.087], [6.736, 7.377, 5.172], [9.524, 8.31, 12.369], [4.384, 8.617, 5.134], [4.37, 9.854, 7.68], [5.094, 10.288, 14.813], [9.871, 3.85, 10.28], [10.015, 5.214, 11.159], [8.979, 3.137, 5.709], [6.3, 1.289, 11.855], [10.008, 3.449, 8.744], [1.051, 5.518, 11.602], [1.954, 2.976, 18.312], [3.714, 2.945, 22.447], [1.875, 6.753, 19.657], [8.957, 1.534, 21.962], [3.716, 1.573, 23.921], [1.967, 4.063, 22.145], [0.591, 2.272, 16.027], [0.215, 2.948, 22.442], [4.719, 7.85, 15.804], [9.238, 1.065, 19.712], [0.412, 5.4, 19.128], [5.463, 1.534, 21.961], [3.712, 6.832, 23.892], [8.845, 10.198, 18.189], [0.703, 3.159, 13.626], [3.625, 0.361, 19.631], [1.969, 9.32, 22.133], [5.267, 6.447, 19.875], [5.773, 7.546, 18.359], [7.215, 4.393, 23.966], [9.168, 2.249, 18.156], [3.711, 4.39, 23.967], [0.218, 8.203, 22.413], [5.463, 5.541, 23.531], [8.963, 4.06, 22.15], [0.161, 2.626, 20.323], [3.72, 9.629, 23.951], [8.967, 0.278, 23.539], [10.315, 1.536, 14.268], [5.462, 4.061, 22.155], [0.217, 4.393, 23.96], [7.217, 8.199, 22.417], [2.15, 3.391, 15.039], [0.214, 6.833, 23.885], [5.46, 6.788, 21.939], [3.817, 2.841, 20.288], [3.919, 3.743, 18.196], [5.472, 9.317, 22.136], [1.967, 6.792, 21.935], [9.272, 6.974, 15.414], [5.247, 2.182, 18.018], [7.212, 1.575, 23.923], [0.219, 9.63, 23.951], [0.216, 1.574, 23.912], [10.46, 3.764, 17.85], [3.719, 8.2, 22.415], [7.212, 6.833, 23.894], [5.341, 1.364, 19.84], [3.714, 7.814, 20.285], [5.906, 4.687, 18.504], [7.094, 2.847, 20.205], [8.959, 6.789, 21.936], [7.221, 9.63, 23.956], [7.387, 8.013, 20.393], [8.905, 4.203, 16.303], [0.171, 7.766, 20.291], [1.966, 5.541, 23.524], [7.09, 8.405, 15.117], [7.212, 2.947, 22.448], [0.6, 0.258, 19.39], [7.344, 8.976, 18.672], [8.964, 5.541, 23.526], [1.946, 7.636, 17.924], [7.023, 0.245, 19.776], [5.47, 0.279, 23.54], [1.97, 1.536, 21.96], [9.08, 6.494, 19.809], [8.967, 9.318, 22.134], [1.97, 0.279, 23.537], [0.808, 8.252, 14.314], [1.969, 1.623, 19.862], [8.939, 8.758, 14.315], [8.6, 7.446, 18.151], [7.376, 5.179, 14.324], [2.605, 6.764, 15.588], [6.205, 4.715, 11.909], [3.182, 1.716, 14.633], [1.47, 8.99, 12.713], [7.142, 5.524, 20.459], [7.521, 1.38, 16.646], [3.503, 4.312, 16.363], [5.345, 8.7, 12.658], [3.14, 9.756, 13.41], [8.507, 1.849, 13.382], [3.546, 5.452, 19.288], [0.415, 9.5, 17.243], [9.743, 5.169, 14.912], [0.628, 0.176, 13.12], [6.972, 6.141, 16.541], [3.823, 9.09, 18.079], [0.841, 4.949, 16.107]]}, "structure_after_r2SCAN": {"cell_angstrom": [10.5, 10.5, 29.0], "elements": "Si O Si Si Si O O Si O O Si O O O O O Si O Si O O O O Si O Si Si O O O O Si O O O Si Si Si O O O Si Si Si Si O Si O O O O O O Si O O Si O O O O O O O O O Si O O Si O O Hf Hf O O O O Hf O Hf O O O O O O O Hf O O O O Hf Hf O O O Hf Hf O O Hf Hf O O O Hf O O O O O O O Hf Hf O Hf O O O O O O O O Hf O Hf O Hf Hf O O Hf O Hf O Hf O Hf Hf O O Sr O O Te O Sr O Sr O O O Sr Te O Sr Sr O", "tags": "000101000001100001110101011000110100001110110110101011000011010011101011212221211122111211212222122122212211221122212211112211121211211221221111111111111111111111", "positions_angstrom": [[4.517, 4.554, 6.024], [3.075, 4.313, 6.717], [4.161, 9.939, 6.041], [7.789, 0.732, 12.383], [8.043, 7.101, 6.106], [4.289, 0.762, 10.084], [4.951, 3.144, 5.367], [3.866, 0.668, 8.522], [1.1, 3.578, 8.384], [8.564, 9.489, 8.472], [5.426, 1.963, 6.384], [7.535, 9.816, 13.097], [8.903, 4.846, 12.294], [9.339, 2.092, 8.112], [1.422, 2.11, 6.276], [8.844, 5.83, 5.51], [1.598, 0.598, 6.857], [2.704, 4.85, 13.624], [5.722, 1.536, 10.366], [6.689, 0.627, 9.376], [9.036, 8.365, 6.168], [3.684, 4.902, 11.061], [6.899, 2.22, 6.95], [7.211, 4.21, 19.364], [2.257, 0.732, 8.336], [5.216, 4.638, 10.583], [7.888, 10.102, 9.802], [7.51, 6.721, 7.604], [4.508, 1.939, 7.738], [8.569, 0.456, 6.215], [7.473, 8.653, 10.488], [8.469, 7.617, 11.291], [5.689, 4.797, 7.13], [8.646, 0.443, 10.974], [2.621, 10.382, 5.821], [6.006, 6.187, 7.903], [9.541, 4.578, 6.225], [8.461, 1.982, 6.731], [9.438, 10.258, 15.26], [5.688, 5.792, 9.472], [3.058, 7.123, 12.404], [9.264, 9.726, 7.005], [7.4, 5.313, 12.737], [2.622, 5.566, 12.178], [1.624, 3.633, 6.831], [5.497, 3.111, 10.041], [5.777, 9.0, 15.668], [5.227, 0.574, 5.569], [7.346, 6.921, 12.291], [0.638, 4.596, 5.966], [9.296, 6.493, 10.429], [5.017, 7.252, 7.182], [6.138, 9.776, 17.051], [3.448, 0.048, 14.758], [9.304, 4.631, 7.859], [4.519, 5.859, 5.033], [5.155, 7.275, 5.556], [0.322, 10.137, 7.05], [8.642, 4.579, 18.707], [2.674, 9.917, 15.997], [6.736, 7.377, 5.172], [9.544, 8.292, 12.27], [4.384, 8.617, 5.134], [4.37, 9.854, 7.68], [5.11, 10.207, 14.736], [9.867, 3.803, 10.279], [10.007, 5.172, 11.15], [8.979, 3.137, 5.709], [6.305, 1.283, 11.856], [10.008, 3.449, 8.744], [1.042, 5.481, 11.576], [1.971, 2.889, 18.226], [3.723, 2.876, 22.355], [1.891, 6.67, 19.582], [8.966, 1.465, 21.87], [3.725, 1.504, 23.83], [1.976, 3.994, 22.053], [0.631, 2.198, 15.943], [0.224, 2.879, 22.351], [4.748, 7.779, 15.677], [9.248, 0.995, 19.632], [0.436, 5.327, 19.053], [5.472, 1.465, 21.869], [3.721, 6.763, 23.801], [8.842, 10.146, 18.113], [0.749, 3.047, 13.532], [3.634, 0.291, 19.541], [1.978, 9.25, 22.041], [5.273, 6.38, 19.786], [5.784, 7.476, 18.267], [7.224, 4.324, 23.874], [9.166, 2.177, 18.077], [3.72, 4.321, 23.876], [0.227, 8.134, 22.322], [5.472, 5.472, 23.439], [8.972, 3.991, 22.059], [0.169, 2.567, 20.21], [3.729, 9.56, 23.86], [8.976, 0.209, 23.447], [10.349, 1.45, 14.204], [5.471, 3.992, 22.064], [0.226, 4.324, 23.868], [7.226, 8.13, 22.326], [2.178, 3.3, 14.967], [0.223, 6.764, 23.793], [5.469, 6.719, 21.847], [3.819, 2.767, 20.194], [3.926, 3.665, 18.119], [5.481, 9.248, 22.044], [1.976, 6.723, 21.843], [9.317, 6.893, 15.349], [5.261, 2.111, 17.93], [7.221, 1.506, 23.831], [0.228, 9.561, 23.86], [0.226, 1.505, 23.821], [10.476, 3.676, 17.825], [3.728, 8.131, 22.323], [7.221, 6.764, 23.802], [5.347, 1.296, 19.758], [3.726, 7.742, 20.186], [5.924, 4.618, 18.412], [7.093, 2.787, 20.119], [8.968, 6.72, 21.844], [7.23, 9.56, 23.865], [7.414, 7.946, 20.297], [8.934, 4.146, 16.249], [0.183, 7.7, 20.188], [1.975, 5.472, 23.432], [7.135, 8.333, 15.095], [7.221, 2.877, 22.357], [0.604, 0.18, 19.318], [7.348, 8.913, 18.592], [8.973, 5.471, 23.434], [1.971, 7.541, 17.839], [7.009, 0.167, 19.698], [5.479, 0.209, 23.448], [1.979, 1.467, 21.868], [9.089, 6.442, 19.725], [8.976, 9.249, 22.042], [1.979, 0.21, 23.446], [0.831, 8.154, 14.192], [1.982, 1.538, 19.779], [8.96, 8.676, 14.238], [8.624, 7.396, 18.058], [7.325, 5.115, 14.292], [2.623, 6.69, 15.52], [6.184, 4.708, 11.876], [3.213, 1.626, 14.56], [1.484, 8.929, 12.624], [7.14, 5.462, 20.38], [7.503, 1.335, 16.57], [3.525, 4.232, 16.281], [5.298, 8.511, 12.68], [3.146, 9.676, 13.335], [8.507, 1.76, 13.389], [3.56, 5.372, 19.209], [0.384, 9.34, 17.202], [9.792, 5.098, 14.882], [0.641, 0.097, 13.023], [6.996, 6.077, 16.484], [3.825, 9.02, 17.997], [0.87, 4.887, 16.035]]}, "run_times": ["melt and quench of 2 cells with the learned potential PET-MAD, 64 runs (162 atoms): 2,706 to 5,179 s each on 4 vCPUs (AMD EPYC, Intel Xeon).", "r²SCAN relaxation, 128 runs (162 atoms): 121 to 1,333 s each on 16 vCPUs (AMD EPYC, Intel Xeon).", "HSE06 single point, 4 runs (162 atoms): 609 to 1,243 s each on 16 vCPUs (AMD EPYC, Intel Xeon)."]}